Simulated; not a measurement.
{"formula": "ScPtZn3", "space_group": "P2_1/m", "property": "electric field gradients and quadrupole couplings", "method": {"name": "r²SCAN", "program": "dft", "known_error": "These runs use's own PAW data, which differ from the ground state's."}, "notes": ["The gradients are for atoms at rest. Vzz is the tensor's principal value of largest size. A coupling is the size of eQVzz/h, for the isotope's tabulated quadrupole moment Q (Stone, IAEA, INDC(NDS)-0833, 2021). A site's number counts its element's sites in the structure's order.", "Spin–orbit coupling is left out, which can move the gradients at and beside Pt. In our tests it moved some heavy elements' by next to nothing, and Bi's in Bi₂Se₃ by over half.", "We haven't compared a gradient at Pt with measurement, so the known error doesn't cover it."], "caution": "Some of these results are doubtful; see the notes after them.", "values": {"sites": {"Sc": {"Vzz_1e21_V_per_m2": -3.29, "asymmetry": 0.87, "isotope": "45Sc", "quadrupole_coupling_size_MHz": 17.5, "highest_NQR_line_MHz": 3.45}, "Pt": {"Vzz_1e21_V_per_m2": -13.7, "asymmetry": 0.41, "Vzz_axis": "at 22° to its shortest bond (to Zn)"}, "Zn1": {"Vzz_1e21_V_per_m2": -5.25, "asymmetry": 0.22, "isotope": "67Zn", "quadrupole_coupling_size_MHz": 15.5, "highest_NQR_line_MHz": 4.6}, "Zn2": {"Vzz_1e21_V_per_m2": -4.15, "asymmetry": 1.0, "isotope": "67Zn", "quadrupole_coupling_size_MHz": 12.2, "highest_NQR_line_MHz": 3.24}}}, "structure": {"cell": {"a": 5.205, "b": 5.116, "c": 5.958, "beta": 91.67}, "sites": [["Sc", "2e", 0.1432, 0.25, 0.1794], ["Pt", "2e", 0.9122, 0.25, 0.6365], ["Zn", "2e", 0.6242, 0.25, 0.9651], ["Zn", "4f", 0.3446, 0.0049, 0.6699]], "relaxed_in": "r²SCAN", "starting_structure": "a calculated one from the Alexandria database"}, "ground_state": {"method": "r²SCAN", "program": "dft", "energy_above_hull_meV_per_atom": 36, "magnetic_order": "none"}, "notes_on_the_results": {"notes": ["By Löwdin's projections in the DFT code, Pt's d orbitals hold 9.21 electrons, and dxy + dx²−y² − (dxz + dyz)/2 − dz² is −0.01, with z along the axis of Vzz. These counts move charge from anions to cations, so they compare only between sites with like neighbours, and to about 0.03 electron. A positive imbalance makes Vzz more positive, but uneven p orbitals, which aren't counted, often outweigh it.", "The gradient at Pt is what is left of large parts that cancel.", "At Sc, Zn1 and Zn2, a coarser mesh of k-points may change the gradient by up to a quarter, or by 0.04 × 10²¹ V/m² where it is small.", "Where the asymmetry is near 1, Vzz's sign and axis say little.", "The remaining notes are on the crystal's structure and ground state.", "Another structure of this formula, one from Alexandria in space group Pm-3m, lies 19 meV per atom below the crystal."]}, "run_times": {"this_property": ["r²SCAN single point with electric field gradients (10 atoms, 2,420 k-points): 73 s on 16 vCPUs (Intel Xeon).", "r²SCAN single point with electric field gradients on a coarser k-mesh as a check (10 atoms, 1,152 k-points): 2.0 min on 4 vCPUs (Intel Xeon).", "r²SCAN single point (10 atoms, 560 k-points): 18 s on 16 vCPUs (Intel Xeon).", "Together these used 32 vCPU-minutes."]}}